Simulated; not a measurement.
{"formula": "Ba2GeO4", "space_group": "P2_1/c", "property": "phonon spectrum", "method": {"name": "harmonic phonons by finite displacements in r²SCAN", "program": "The DFT code for the forces and phonopy 4.13 for the interpolation, with our own scripts for the force constants and sums", "known_error": "In our tests of r²SCAN on insulators without moments, the highest optical frequency at Γ, without any longitudinal shift, was typically 1.3% from the measured one (91 crystals) and the entropy at 298 K 1.2% (62), with nine in ten within about 6 and 4%, but one soft polar mode was 30% too low."}, "notes": ["The force constants are from frozen waves at 8 distinct wavevectors, on a superlattice that is at least 12 Å across.", "The LO–TO splitting is from Born charges and ε∞ found by perturbation theory with r²SCAN.", "The optical frequencies at Γ are without the shift of the longitudinal modes.", "The sums over the modes are given whether or not the crystal survives to each temperature, and leave out anharmonicity and thermal expansion.", "An instability between the calculated wavevectors could be missed, as could a weak one to a uniform strain.", "The Debye temperature is that of a Debye spectrum with the same mean frequency, and can lie far from the usual one, which rests on the sound waves.", "The dispersion's lines are in the reciprocal axes of the conventional cell, and run from Γ up to the wave that doubles the primitive cell. A point with * is interpolated, which is least sure for the lowest branches, and can make a real mode imaginary. At ζ = 0 the longitudinal modes have their shift for that direction.", "Wavevectors q are in the reciprocal axes of the conventional cell.", "The remaining notes are on the crystal's structure and ground state.", "The gap in r²SCAN is typically 20 to 30% too narrow, by our tests."], "structure": {"cell": {"a": 6.01, "b": 7.61, "c": 11.832, "beta": 118.13}, "sites": [["Ba", "4e", 0.0355, -0.0012, 0.3028], ["Ba", "4e", 0.3192, 0.658, 0.5793], ["Ge", "4e", 0.336, 0.2209, 0.5805], ["O", "4e", 0.1459, 0.1805, 0.1399], ["O", "4e", 0.231, 0.1826, 0.9269], ["O", "4e", 0.299, 0.5074, 0.073], ["O", "4e", 0.3457, 0.7222, 0.3249]], "relaxed_in": "r²SCAN", "starting_structure": "a calculated one from the Alexandria database"}, "values": {"has_imaginary_modes": false, "highest_frequency_cm-1": 798, "optical_frequencies_at_gamma_cm-1": [48, 52, 56, 57, 68, 69, 71, 74, 77, 82, 86, 86, 90, 91, 98, 98, 101, 106, 107, 113, 114, 116, 122, 126, 131, 136, 138, 143, 144, 148, 149, 152, 154, 154, 154, 163, 165, 167, 170, 173, 175, 183, 184, 188, 192, 278, 281, 285, 296, 300, 306, 309, 320, 330, 333, 338, 347, 349, 362, 363, 365, 375, 384, 388, 410, 667, 677, 679, 700, 701, 704, 704, 713, 727, 732, 739, 739, 753, 757, 761, 763], "highest_longitudinal_frequency_at_gamma_cm-1": 798, "frequencies_at_zone_boundary_cm-1": {"q = (1/2, 0, 0)": [22, 41, 51, 58, 61, 61, 62, 64, 68, 70, 72, 74, 79, 82, 87, 90, 93, 93, 94, 95, 105, 112, 117, 118, 121, 127, 133, 133, 140, 141, 145, 148, 153, 158, 161, 162, 166, 167, 170, 172, 174, 176, 180, 184, 188, 189, 190, 194, 275, 278, 282, 288, 298, 302, 319, 324, 333, 344, 350, 353, 372, 373, 376, 378, 387, 389, 393, 397, 670, 676, 677, 680, 719, 720, 721, 723, 726, 728, 752, 753, 754, 755, 758, 775], "q = (0, 0, 1/2)": [29, 29, 36, 36, 60, 60, 67, 67, 72, 72, 83, 83, 85, 85, 88, 88, 92, 92, 98, 98, 102, 102, 107, 107, 124, 124, 130, 130, 140, 140, 143, 143, 146, 146, 150, 150, 162, 162, 167, 167, 169, 169, 178, 178, 188, 188, 202, 202, 284, 284, 286, 286, 304, 304, 317, 317, 333, 333, 356, 356, 357, 357, 363, 363, 384, 384, 408, 408, 672, 672, 699, 699, 704, 704, 715, 715, 731, 731, 748, 748, 755, 755, 764, 764], "q = (1/2, 0, 1/2)": [41, 41, 53, 53, 56, 56, 62, 62, 68, 68, 74, 74, 83, 83, 87, 87, 93, 93, 102, 102, 109, 109, 116, 116, 128, 128, 133, 133, 137, 137, 148, 148, 155, 155, 162, 162, 165, 165, 170, 170, 175, 175, 181, 181, 186, 186, 193, 193, 274, 274, 291, 291, 296, 296, 330, 330, 332, 332, 353, 353, 373, 373, 377, 377, 390, 390, 391, 391, 673, 673, 679, 679, 719, 719, 723, 723, 725, 725, 753, 753, 755, 755, 767, 767], "q = (0, 1/2, 0)": [45, 45, 50, 50, 57, 57, 70, 70, 79, 79, 81, 81, 83, 83, 94, 94, 97, 97, 105, 105, 111, 111, 116, 116, 126, 126, 130, 130, 140, 140, 143, 143, 148, 148, 150, 150, 155, 155, 165, 165, 170, 170, 175, 175, 194, 194, 200, 200, 284, 284, 290, 290, 296, 296, 322, 322, 335, 335, 344, 344, 350, 350, 359, 359, 395, 395, 408, 408, 670, 670, 694, 694, 703, 703, 706, 706, 737, 737, 749, 749, 757, 757, 784, 784], "q = (1/2, 1/2, 0)": [49, 49, 56, 56, 64, 64, 66, 66, 71, 71, 80, 80, 87, 87, 96, 96, 99, 99, 107, 107, 112, 112, 122, 122, 125, 125, 134, 134, 143, 143, 147, 147, 154, 154, 160, 160, 164, 164, 167, 167, 174, 174, 180, 180, 187, 187, 198, 198, 282, 282, 291, 291, 300, 300, 330, 330, 336, 336, 345, 345, 350, 350, 365, 365, 395, 395, 401, 401, 672, 672, 680, 680, 715, 715, 726, 726, 736, 736, 749, 749, 762, 762, 765, 765], "q = (0, 1/2, 1/2)": [53, 53, 55, 55, 59, 59, 63, 63, 77, 77, 83, 83, 88, 88, 94, 94, 96, 96, 101, 101, 111, 111, 125, 125, 126, 126, 133, 133, 134, 134, 140, 140, 146, 146, 153, 153, 157, 157, 164, 164, 168, 168, 184, 184, 187, 187, 196, 196, 287, 287, 289, 289, 301, 301, 315, 315, 339, 339, 342, 342, 352, 352, 358, 358, 400, 400, 401, 401, 674, 674, 694, 694, 703, 703, 704, 704, 743, 743, 745, 745, 757, 757, 780, 780], "q = (1/2, 1/2, 1/2)": [56, 56, 57, 57, 58, 58, 65, 65, 73, 73, 82, 82, 91, 91, 91, 91, 105, 105, 105, 105, 117, 117, 119, 119, 130, 130, 130, 130, 142, 142, 144, 144, 154, 154, 162, 162, 165, 165, 170, 170, 176, 176, 177, 177, 184, 184, 197, 197, 282, 282, 292, 292, 306, 306, 317, 317, 339, 339, 344, 344, 360, 360, 360, 360, 396, 396, 400, 400, 673, 673, 679, 679, 715, 715, 725, 725, 738, 738, 748, 748, 762, 762, 764, 764]}, "dispersion_cm-1": {"(ζ, 0, 0)": {"ζ = 0": [0, 0, 0, 48, 52, 56, 57, 68, 69, 71, 74, 77, 83, 86, 86, 90, 91, 98, 98, 101, 107, 113, 114, 116, 117, 122, 131, 136, 136, 138, 144, 148, 149, 152, 152, 154, 154, 155, 165, 167, 170, 173, 175, 183, 184, 188, 192, 212, 278, 282, 285, 296, 300, 306, 309, 320, 330, 333, 347, 349, 362, 363, 365, 374, 384, 388, 398, 410, 667, 677, 679, 700, 704, 704, 713, 724, 727, 739, 739, 753, 757, 761, 763, 773], "ζ = 1/4*": [31, 35, 42, 52, 58, 60, 63, 65, 67, 75, 78, 79, 80, 81, 86, 88, 88, 93, 95, 102, 107, 109, 117, 118, 119, 126, 130, 133, 139, 142, 146, 147, 150, 152, 156, 158, 160, 162, 165, 168, 169, 177, 179, 185, 187, 189, 191, 199, 275, 283, 290, 290, 295, 306, 313, 322, 330, 334, 351, 358, 361, 369, 374, 378, 384, 384, 401, 401, 668, 676, 678, 690, 710, 710, 721, 723, 727, 736, 743, 753, 755, 759, 760, 774], "ζ = 1/2": [22, 41, 51, 58, 61, 61, 62, 64, 68, 70, 72, 74, 79, 82, 87, 90, 93, 93, 94, 95, 105, 112, 117, 118, 121, 127, 133, 133, 140, 141, 145, 148, 153, 158, 161, 162, 166, 167, 170, 172, 174, 176, 180, 184, 188, 189, 190, 194, 275, 278, 282, 288, 298, 302, 319, 324, 333, 344, 350, 353, 372, 373, 376, 378, 387, 389, 393, 397, 670, 676, 677, 680, 719, 720, 721, 723, 726, 728, 752, 753, 754, 755, 758, 775]}, "(0, ζ, 0)": {"ζ = 0": [0, 0, 0, 48, 52, 56, 57, 68, 69, 71, 74, 77, 83, 86, 86, 90, 91, 98, 98, 101, 106, 107, 113, 114, 116, 122, 126, 134, 136, 138, 143, 144, 148, 149, 154, 154, 154, 157, 163, 167, 170, 173, 175, 183, 184, 187, 192, 228, 278, 281, 285, 296, 300, 306, 309, 319, 330, 334, 338, 349, 362, 363, 365, 375, 384, 384, 410, 417, 667, 677, 679, 700, 701, 704, 704, 723, 727, 732, 739, 753, 757, 760, 761, 798], "ζ = 1/4*": [26, 28, 47, 53, 53, 60, 67, 69, 70, 71, 74, 79, 85, 86, 89, 91, 93, 96, 102, 105, 109, 109, 112, 116, 123, 126, 130, 130, 136, 138, 142, 142, 145, 150, 153, 154, 158, 159, 159, 161, 166, 175, 176, 181, 188, 192, 193, 218, 281, 283, 286, 295, 300, 302, 305, 328, 331, 337, 342, 347, 347, 361, 361, 367, 389, 391, 406, 415, 668, 673, 685, 699, 702, 704, 704, 713, 735, 735, 743, 752, 757, 758, 769, 794], "ζ = 1/2": [45, 45, 50, 50, 57, 57, 70, 70, 79, 79, 81, 81, 83, 83, 94, 94, 97, 97, 105, 105, 111, 111, 116, 116, 126, 126, 130, 130, 140, 140, 143, 143, 148, 148, 150, 150, 155, 155, 165, 165, 170, 170, 175, 175, 194, 194, 200, 200, 284, 284, 290, 290, 296, 296, 322, 322, 335, 335, 344, 344, 350, 350, 359, 359, 395, 395, 408, 408, 670, 670, 694, 694, 703, 703, 706, 706, 737, 737, 749, 749, 757, 757, 784, 784]}, "(0, 0, ζ)": {"ζ = 0": [0, 0, 0, 48, 52, 56, 59, 68, 69, 71, 74, 83, 86, 86, 90, 91, 93, 98, 98, 101, 107, 108, 113, 114, 116, 122, 130, 131, 136, 138, 144, 144, 148, 151, 152, 154, 154, 161, 165, 167, 170, 173, 175, 183, 184, 188, 192, 214, 278, 281, 285, 296, 300, 306, 309, 322, 333, 334, 347, 349, 362, 363, 365, 369, 384, 388, 402, 410, 667, 677, 698, 700, 704, 704, 713, 717, 727, 739, 739, 752, 753, 757, 763, 764], "ζ = 1/4*": [16, 19, 35, 40, 50, 61, 64, 65, 71, 73, 76, 84, 86, 86, 91, 91, 93, 96, 98, 99, 104, 105, 111, 113, 118, 123, 130, 131, 138, 139, 143, 144, 146, 151, 152, 152, 154, 163, 165, 167, 169, 175, 177, 180, 185, 190, 192, 211, 280, 283, 285, 292, 301, 306, 312, 321, 333, 334, 350, 351, 362, 362, 363, 367, 383, 387, 405, 410, 668, 675, 698, 700, 704, 704, 713, 717, 728, 735, 744, 751, 754, 757, 764, 764], "ζ = 1/2": [29, 29, 36, 36, 60, 60, 67, 67, 72, 72, 83, 83, 85, 85, 88, 88, 92, 92, 98, 98, 102, 102, 107, 107, 124, 124, 130, 130, 140, 140, 143, 143, 146, 146, 150, 150, 162, 162, 167, 167, 169, 169, 178, 178, 188, 188, 202, 202, 284, 284, 286, 286, 304, 304, 317, 317, 333, 333, 356, 356, 357, 357, 363, 363, 384, 384, 408, 408, 672, 672, 699, 699, 704, 704, 715, 715, 731, 731, 748, 748, 755, 755, 764, 764]}}, "density_of_states": {"bin_width_cm-1": 40, "percent_of_modes": [1, 12, 15, 15, 13, 0, 1, 8, 7, 7, 2, 0, 0, 0, 0, 0, 3, 5, 8, 2]}, "mean_frequency_cm-1": 287, "mean_frequency_by_element_cm-1": {"Ba": 99, "Ge": 298, "O": 379}, "debye_temperature_of_the_mean_frequency_K": 551, "widest_gap_cm-1": 250, "branch_groups": [{"branches": 48, "range_cm-1": [0, 228], "kinetic_energy_percent": {"Ba": 50, "O": 36, "Ge": 14}}, {"branches": 20, "range_cm-1": [272, 417], "kinetic_energy_percent": {"O": 84, "Ge": 15}}, {"branches": 16, "range_cm-1": [667, 798], "kinetic_energy_percent": {"O": 86, "Ge": 14}}], "zero_point_energy_meV_per_atom": 53.5, "vibrational_free_energy_meV_per_atom": {"50 K": 53, "100 K": 49, "200 K": 34, "298 K": 9, "600 K": -104, "1000 K": -311}, "vibrational_entropy_J_per_K_mol_atoms": {"50 K": 3.4, "100 K": 9.8, "200 K": 20.2, "298 K": 27.8, "600 K": 43.3, "1000 K": 55.6}, "isochoric_heat_capacity_J_per_K_mol_atoms": {"50 K": 6.3, "100 K": 12.2, "200 K": 17.7, "298 K": 20.5, "600 K": 23.5, "1000 K": 24.4}, "isochoric_specific_heat_at_298_K_J_per_g_K": 0.348, "mean_on_site_force_constant_N_per_m": {"Ba": 98, "Ge": 589, "O": 189}, "rms_displacement_along_one_axis_at_298_K_Å": {"Ba": 0.098, "Ge": 0.077, "O": 0.123}, "rms_displacement_along_one_axis_at_0_K_Å": {"Ba": 0.039, "Ge": 0.037, "O": 0.067}, "rms_displacement_by_axis_at_298_K_Å": {"Ba": {"a": 0.107, "b": 0.084, "c": 0.101}, "Ge": {"a": 0.08, "b": 0.072, "c": 0.079}, "O": {"a": 0.127, "b": 0.113, "c": 0.127}}}, "ground_state": {"method": "r²SCAN", "program": "dft", "energy_above_hull_meV_per_atom": 0, "magnetic_order": "none"}, "notes_on_the_results": {"notes": ["The zone's boundary is listed only where a wave doubles the cell. The softest mode there has 62% of its kinetic energy on Ba and 38% on O. O moves furthest."]}, "run_times": {"this_property": ["r²SCAN single point (28 atoms, 32 k-points): 30 s on 4 vCPUs (AMD EPYC).", "r²SCAN single point, 190 runs: from 13 s (28 atoms, 32 k-points) to 49 s (56 atoms, 16 k-points) on 16 vCPUs (AMD EPYC), summing to 81 min.", "r²SCAN DFPT permittivity and Born charges with their ground state (28 atoms, 24 k-points, further k-points of its own for the field's response): 26 s on 16 vCPUs (AMD EPYC).", "phonopy, phonon spectrum and thermal properties from given force constants (28 atoms): 7 s on 4 vCPUs (AMD EPYC).", "phonopy, phonon density of states from given force constants (28 atoms): 3 s on 4 vCPUs (AMD EPYC).", "phonopy, phonon dispersion from given force constants (28 atoms): 2 s on 4 vCPUs (AMD EPYC).", "Together these used 22 vCPU-hours."]}}